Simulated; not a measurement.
{"film": "amorphous In–Ga–Zn oxide (In:Ga:Zn = 3:1:1)", "defect": "one added H", "method": "Plane-wave PAW DFT in VASP 6.6.1, with the potentials In_d, Ga_d_GW, Zn, O and H, at 450 eV, in a periodic amorphous cell of about 72 metal atoms, made self-consistent at the one k-point (¼, ¼, ¼). Each run begins with a rough one in PBEsol, which in a charged cell gives a BRMIX warning, as it starts from neutral atoms. Every run is a single point at a structure that r²SCAN relaxed in our DFT code, in a cell that a learned potential had quenched. A defect's structure is a minimum from a search about one site. It needn't be the lowest there, nor its charge the stable one. The cell has one defect for about 100 O, and a uniform background cancels any charge. Its O are matched to the perfect film's by the least movement, which also names any vacant site, and a distance from the defect is from the nearest of that site and its H. r²SCAN and LAK are meta-GGAs, and HSE06 is a screened hybrid. A quadrupole coupling, as NMR sees it, is C_Q = eQV_zz/h, where V_zz is the largest principal value in size of the electric field gradient at the nucleus, with the atoms at rest and no spin. η is that tensor's asymmetry, from 0 to 1, and near 1 the sign of C_Q means little. Q is 2.85783 for ²H, −25.58 for ¹⁷O, 772 for ¹¹⁵In, 107 for ⁷¹Ga and 122 for ⁶⁷Zn, in mb (Pyykkö, Mol. Phys. 116, 1328, 2018), the last good to 8%. The cores are frozen, so their polarisation is left out. The atoms described are any H, any hydroxyl's O, the nearest metal to any H on metal and, where electrons are trapped, the nearby metal or pair of metals whose spheres gain most s electrons in r²SCAN. Beside an H, those must also match the metals that hold the electrons in our DFT code. If that leaves no O or no metal, the most changed one is added, which is that within 4 Å whose 1s level the defect moves most, up or down. In, Ga and Zn count as bonded to O within 2.65, 2.35 and 2.5 Å, and to H within 2.45, 2.2 and 2.25, and H to O within 1.3.", "film's_making": "The film is modelled by 8 cubic, periodic and stoichiometric cells of 168 atoms, with no surface and no hydrogen of their own. A learned potential cooled each from a melt, at 10 K/ps from 1,900 to 700 K, at no pressure. r²SCAN relaxed the cells to zero pressure, though a cube keeps a shear stress of about 1 GPa, and aged them: it put a vacancy (neutral, and +2) or a proton at each O, or a hydride beside each metal atom, relaxed, undid that and relaxed again, and kept any form that was over 0.04 eV lower with no O–O or metal–metal bond. A wider search can still find lower ones. A sputtered or ALD film isn't made so, and its structure may differ.", "known_errors": "Against PySCF's r²SCAN with all electrons in 11 small molecules, the gradients at In, Ga and Zn were on average 10 to 12% too small with the usual potentials, and 2 to 4% with semicore ones, which free the next s and p shells. With either they were about 4% too small at O, and 3% too large at H. In four cells of amorphous InGaZnO₄, semicore potentials raised In's by 10%, Ga's by 9% and Zn's by 4%. No value here is corrected for that. In five defects' cells with the usual potentials, a cutoff of 600 eV or four k-points moved an element's in r²SCAN by under 1% on average. No larger cell was tried, and no second code has repeated a film.", "lab_check": "Against seven measured couplings of Zn, Ga and O in crystalline oxides and hydroxides, r²SCAN's median miss was 20%, which misses our bar of 15%, LAK's 20% and HSE06's 18%. r²SCAN's were 20 to 26% too small at three Ga, 43% at the one Zn, and up to 17% too large at three O. With semicore potentials, which we tried afterwards, its median miss was 18%. We found none at In or H, or in a film.", "series": "Quadrupole couplings: added H atoms in amorphous In–Ga–Zn oxide (In:Ga:Zn = 3:1:1)", "cell": {"name": "cell 8, site 108", "atoms_with_no_defect": "In42 Ga14 Zn14 O98", "side_Å": 12.97, "film's_density_g/cm³": 6.27}, "charge": "−1", "hydrogen_is": "H on metal", "atoms_within_4_Å_of_the_defect_or_described_below,_by_their_numbers_in_this_cell,_xyz_in_Å": "H 168: 0.00 0.00 0.00; In 22: 0.46 0.35 1.75; In 4: 1.15 -1.51 -0.71; O 155: -1.87 1.52 -0.34; O 150: 1.31 -1.69 1.40; O 77: 1.05 -0.30 -2.45; O 118: 1.58 2.12 1.18; O 86: -0.58 -2.75 -0.91; O 108: -1.19 1.49 2.50; O 84: 3.09 -0.39 -0.69; Ga 45: -0.37 0.62 -3.11; Zn 60: 2.97 1.50 0.03; O 92: -3.16 -1.14 -0.69; Ga 49: -3.10 0.68 -1.36; In 29: -0.96 3.30 -0.93; O 72: -0.62 -0.93 3.40; O 127: -2.12 -0.07 -2.94; In 26: -2.14 -2.17 -2.14; Zn 66: -2.78 2.18 1.25; O 88: -0.43 2.42 -2.85; In 16: 0.05 -2.79 2.65; Ga 50: 2.95 0.20 -2.58; O 81: 2.05 0.27 3.36; O 133: 2.93 1.97 -1.87", "about_this_form": ["This form came from a search for H on metal, which usually isn't the lowest at this charge: in r²SCAN a hydroxyl beside a metal–metal bond is often lower."], "nuclei": [{"nucleus": "²H of atom 168", "is": "an H on metal", "neighbours_(and_how_many_O_each_metal_has)": "In at 1.85 Å (5 O), In at 2.03 Å (5 O); nearest O at 2.44 and 2.55 Å", "C_Q_MHz": {"r²SCAN": 0.042, "LAK": 0.044, "HSE06": 0.043}, "η": {"r²SCAN": 0.55, "LAK": 0.55, "HSE06": 0.54}}, {"nucleus": "¹⁷O of atom 150", "is": "the most changed O within 4 Å", "neighbours_(and_how_many_O_each_metal_has)": "In at 2.09 Å (6 O), In at 2.12 Å (5 O), In at 2.23 Å (5 O), In at 2.53 Å (5 O)", "from_the_defect_Å": 2.55, "in_the_perfect_film": "In at 2.03 Å (5 O), In at 2.05 Å (5 O), In at 2.11 Å (6 O)", "moved_from_there_Å": 0.76, "in_the_perfect_film_in_r²SCAN": {"C_Q_MHz": 5.24, "η": 0.22}, "C_Q_MHz": {"r²SCAN": 2.36, "LAK": 2.19, "HSE06": 2.46}, "η": {"r²SCAN": 0.39, "LAK": 0.34, "HSE06": 0.43}}, {"nucleus": "¹¹⁵In of atom 22", "is": "the nearest metal to an H on metal", "neighbours": "O at 2.14, 2.17, 2.23, 2.26 and 2.35 Å; H at 1.85 Å; nearest metal Zn at 3.11 Å", "from_the_defect_Å": 1.85, "in_the_perfect_film": "O at 2.03, 2.09, 2.09, 2.21 and 2.35 Å; nearest metal Zn at 3.01 Å", "moved_from_there_Å": 0.24, "in_the_perfect_film_in_r²SCAN": {"C_Q_MHz": 291, "η": 0.74}, "C_Q_MHz": {"r²SCAN": 129, "LAK": 129, "HSE06": 134}, "η": {"r²SCAN": 0.82, "LAK": 0.85, "HSE06": 0.86}}], "other_atoms_within_4_Å": {"columns": "the atom (and its neighbours), its distance from the defect in Å, C_Q in MHz in the perfect film in r²SCAN, the same here in r²SCAN, LAK and HSE06, and η here in r²SCAN", "rows": ["In 4 (5 O and 1 H, was 5 O) 2.03 88 -110 -107 -115 0.61", "O 155 (InGaZn) 2.43 -3.26 4.28 4.11 4.39 0.83", "O 77 (InGa2) 2.68 5.79 5.66 5.36 5.84 0.60", "O 118 (InZn2) 2.89 4.87 4.91 4.57 5.12 0.49", "O 86 (In3) 2.96 5.85 5.95 5.46 6.25 0.68", "O 108 (In2Zn2) 3.15 2.74 2.73 2.51 2.90 0.63", "O 84 (In2GaZn) 3.19 -2.35 -2.51 -2.36 -2.67 0.72", "Ga 45 (4 O) 3.19 14.7 15.7 15.7 16.3 0.72", "Zn 60 (4 O, was 5 O) 3.33 -18.4 -19.4 -19.7 -20.5 0.67", "O 92 (In2Ga) 3.43 3.78 3.74 3.36 3.97 0.56", "Ga 49 (5 O) 3.46 12.8 -13.4 -13.5 -13.9 0.97", "In 29 (5 O) 3.56 229 233 230 244 0.24", "O 72 (In4) 3.58 2.64 2.40 2.25 2.51 0.16", "O 127 (In2Ga2) 3.63 1.73 1.63 1.60 1.64 0.82", "In 26 (5 O) 3.72 -244 -233 -232 -246 0.10", "Zn 66 (4 O) 3.75 29.7 29.3 29.9 29.6 0.74", "O 88 (In3Ga) 3.76 -2.38 -2.51 -2.41 -2.58 0.76", "In 16 (6 O) 3.85 -120 -153 -151 -163 0.96", "Ga 50 (5 O) 3.92 22.4 -20.8 -21.0 -21.6 0.58", "O 81 (In3Ga) 3.94 3.78 -3.31 -3.13 -3.45 0.85", "O 133 (In2GaZn) 3.99 2.93 2.48 2.32 2.62 0.61"]}, "run_times": ["r²SCAN ground state, with core levels and field gradients, in VASP, 2 runs (168 to 169 atoms): 657 to 690 s each on 16 vCPUs (AMD EPYC, Intel Xeon).", "LAK ground state, with core levels and field gradients, in VASP (169 atoms): 904 s on 16 vCPUs (AMD EPYC).", "HSE06 ground state, with core levels and field gradients, in VASP (169 atoms): 3,122 s on 16 vCPUs (AMD EPYC)."]}